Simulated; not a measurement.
{"formula": "SmRhO3", "space_group": "Pnma", "property": "effective masses", "method": {"name": "r²SCAN without spin–orbit coupling or phonons, as the bare bands' conductivity masses, averaged over each edge's carriers at 300 K", "program": "Our DFT code and BoltzTraP2 26.3.1", "known_error": "We have no test on the edges of a gap that may lie between d levels, whose masses depend strongly on the functional."}, "notes": ["A carrier's mass is the harmonic mean over directions.", "The distance to the next band is the least at one k-point, among the states within 0.1 eV of the edge.", "Real 4f levels, which are left out, can lie within the gap, and then take the place of a band edge.", "Values are capped at 50 mₑ. A heavier mass is only rough, and the interpolation's noise can make it far too light.", "The remaining notes are on the crystal's structure and ground state.", "Sm is calculated as trivalent, with its 4f electrons held in the core, so their moment and levels are left out. Its PAW file is pslibrary's, regenerated with an added f projector that was set by agreement with VASP.", "Sm's empty 4f level may really lie below the conduction band, and narrow the gap."], "caution": "Some of these results are doubtful; see the notes after them.", "structure": {"cell": {"a": 5.814, "b": 7.701, "c": 5.298}, "sites": [["Sm", "4c", 0.0806, 0.25, 0.4723], ["Rh", "4a", 0, 0, 0], ["O", "4c", 0.4599, 0.25, 0.6184], ["O", "8d", 0.1938, 0.5557, 0.6813]], "relaxed_in": "r²SCAN", "starting_structure": "a measured one from the Crystallography Open Database"}, "values": {"electron_mass_mₑ": 2.6, "electron_masses_by_direction_mₑ": {"along a": 1.7, "along c": 1.8, "along b": "over 50"}, "electron_density_of_states_mass_mₑ": 7.2, "effective_density_of_conduction_states_at_300_K_per_cm3": 4.8e+20, "conduction_bottom_at": "Γ", "distance_to_the_next_conduction_band_eV": 0.0, "hole_mass_mₑ": 2.2, "hole_masses_by_direction_mₑ": {"along b": 1.4, "along a": 2.9, "along c": 3.7}, "hole_density_of_states_mass_mₑ": 2.2, "effective_density_of_valence_states_at_300_K_per_cm3": 8.1e+19, "valence_top_at": "Γ", "distance_to_the_next_valence_band_eV": 0.15}, "ground_state": {"method": "r²SCAN", "program": "our DFT code", "energy_above_hull_meV_per_atom": 0, "magnetic_order_without_4f_moments": "none"}, "notes_on_the_results": {"notes": ["Electrons, whose edge lies at Γ: 1.66 mₑ along a, 1.80 along c and over 280 along b, with a harmonic mean of 2.58. Their density-of-states mass, with all bands and valleys, is 7.15 mₑ. Two bands meet at the edge.", "The gap of these bands, 1.01 eV, is well under HSE06's, 2.40, but HSE06 can overstate the gaps of such compounds, so either may be the nearer.", "The remaining notes are on the crystal's structure and ground state.", "In our tests on compounds of Rh, Ir, Pd, Pt or Au with oxygen or a halogen, so narrow a gap in r²SCAN was typically 45 to 65% narrower than HSE06's, which may itself be too wide."]}, "run_times": {"this_property": ["Our DFT code, r²SCAN single point with band energies, 5 runs (20 atoms, 36 k-points): from 7 s (bands at 54 k-points) to 16 s (bands at 278 k-points) on 16 vCPUs (AMD EPYC), summing to 65 s.", "Our DFT code, r²SCAN single point with band energies (20 atoms, 36 k-points, bands at 1 k-point): 8 s on 4 vCPUs (AMD EPYC).", "BoltzTraP2, band interpolation and Boltzmann transport (20 atoms, 8 bands, 559 irreducible k-points): 6 s on 4 vCPUs (AMD EPYC).", "Together these used 18 vCPU-minutes."]}}